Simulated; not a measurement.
{"capacitor": "A film of polar (Pca2₁) HfO₂ (001), 8 cation planes thick, at the polar bulk's lattice, between O-ended RuO₂(100) electrodes, polarised upwards, with one O moved from the film's outermost layer into the electrode at the bottom face", "model": "It's a periodic stack at 0 K, which starts as one domain with abrupt, coherent interfaces, though the search may move their outermost anions. One slab of the electrode joins the film's top to the next image's bottom, which shorts the capacitor. The cell's area is 78.5 Å², each plane has 6 of the film's cations, and the electrodes are strained onto it. Unless a change is named, the film starts stoichiometric, with each face ending in half of a plane of O, one for each outermost cation. Polarisation is counted from the cubic fluorite's, with every O kept between its two planes of cations.", "method": "Plane-wave PAW DFT in VASP 6.6.1 at 520 eV, with 2 irreducible k-points, Gaussian smearing of 0.15 eV and no spin. For each face the learned potential PET-MAD proposed structures, from a basin-hopping search of the registry and the outermost atoms' places, at one orientation of the electrode. Where it found several low ones, they were ranked by three DFT steps each, in a film of 6 cation planes whose middle was held as in the bulk. The whole stack's atoms and its third cell vector were then relaxed in r²SCAN+rVV10, with PET-MAD proposing the steps. Every other method is a single point on that structure. In that relaxed stack PET-MAD tried 18 anions to take and 24 places for the atom. After three DFT steps its best starts had 0.00 eV, 0.01 eV (where the defect left its sort of site) and 0.48 eV over the one that was relaxed in r²SCAN+rVV10, as a neutral cell. The defect repeats every 79 Å² (1.3×10¹⁴ cm⁻²), with its nearest image 5.2 Å away. A defect can trade electrons with the electrodes, and a charged one is then a sheet of charge, which can cost more than a dilute one would. No atom enters or leaves the cell. Where atoms took each other's sites, the defect is given where it ended. The emptied site is carried with the cation planes beside it. The bands' shifts are those of the electrostatic potential at the cations. A barrier is the distance from the Fermi level to the film's band edge, extrapolated to its outermost cations along the straight line of the electrostatic potential at its middle's atoms, whose slope is the field. In a polar (001) fluorite that line is fitted with a tail from each face, which falls to 31% a plane, so its field is the one that the middle would have without the faces' distortions. r²SCAN+rVV10's edges are those of a crystal that repeats the film's middle, on a Γ-centred mesh and without spin–orbit coupling. A layer's offset is null where it lacks a fifth or more of the bulk's anions. The outermost layer has the O on both sides of the outermost cations.", "known_errors": "Against measurements of which electrode takes more oxygen from Hf₀.₅Zr₀.₅O₂, three of four pairs are in the right order, which just misses our mark. TiN rightly comes before RuO₂, Mo and Pt, but W wrongly comes after Pt, by 0.3 eV (9%). Faces of nearly the same energy can have very different barriers, and the search can miss a lower one. Between HfO₂, Hf₀.₅Zr₀.₅O₂ and ZrO₂ on one electrode, beyond the usual shift between those films, 30% of the barriers differed by over 0.25 eV (14% of their mean), and the worst by 2.5 eV, which can reverse the change on switching. So such a difference may come from the face that was found, and not from the film or electrode.", "numerical_checks": "The relaxation took 8 DFT points, and left a largest force of 0.028 eV/Å. A single point with spin ended with moments of up to 1.30 µB, on Ru, and an energy 1.344 eV a cell lower.", "doubts": ["In the capacitor that it's compared with, spin moves r²SCAN+rVV10's barriers by up to 0.121 eV (2.5% of its gap), and the voltage across the film from -1.713 to -1.821 V (by 6%).", "Some of these results are doubtful; see the notes after them."], "the_film's_bulk": {"lattice": "stress-free", "atoms_in_its_cell": 12, "that_cell's_r²SCAN+rVV10_edges_A": [5.221, 5.012, 5.035], "angles_deg": [90.0, 90.0, 90.0], "gaps_eV": {"r²SCAN+rVV10": 4.95, "PBEsol": 4.36, "LDA": 4.28, "RPBE": 4.54, "TASK": 5.82, "HSE06": 6.12}, "the_polar_phase's_r²SCAN+rVV10_polarisation_across_the_film_uC_per_cm2": 54.8, "its_PBEsol_optical_permittivity": 5.0}, "the_electrodes": {"crystal": "rutile RuO₂", "face": "O-ended RuO₂(100)", "r²SCAN+rVV10_bulk_a_b_c_A": [4.474, 4.474, 3.113], "principal_strains_to_fit_the_film_percent": [-1.7, -4.4], "atomic_planes": 15, "atoms_in_its_first_plane": {"O": 6}}, "energy_to_make_it_eV": {"r²SCAN+rVV10": 3.84, "PBEsol": 3.74, "LDA": 3.81, "RPBE": 3.75, "the_methods_agree_in_sign": "yes", "PBEsol_on_a_finer_k-mesh": 3.71, "r²SCAN+rVV10_with_spin": 3.95}, "without_the_defect": {"outcome": "It stays polar, with 70% of the bulk's polarisation across its middle.", "r²SCAN+rVV10_barriers_at_the_bottom_and_top_eV": {"for_electrons": [4.09, 2.37], "for_holes": [0.84, 2.55]}, "r²SCAN+rVV10_upward_field_MV_per_cm": -9.7}, "r²SCAN+rVV10_surroundings": {"the_emptied_site": {"height_above_the_bottom_cation_plane_A": -1.28, "its_nearest_atoms_before_A": "Ru 1.82; Hf 2.11; O 2.57; O 2.60; O 2.60; O 2.68; O 2.68; O 2.69", "and_after_A": "O 2.05; Ru 2.10; Hf 2.18; O 2.33; O 2.39; O 2.55; O 2.66; O 2.66"}, "the_moved_or_added_atom": {"height_above_the_bottom_cation_plane_A": -4.71, "its_nearest_atoms_A": "Ru 1.89; Ru 1.91; O 2.12; O 2.17; O 2.23; O 2.30; Ru 2.51; O 2.61", "Bader_charge_e": -0.66, "depth_past_the_electrode's_first_plane_of_metal_A": 1.99}, "electrons_that_the_electrode's_own_atoms_gain_at_the_bottom_and_top_by_Bader": [0.0, 0.09], "cation_planes_from_the_bottom": {"height_A": [0.0, 2.52, 5.05, 7.58, 10.1, 12.62, 15.17, 17.62], "cations'_offset_above_their_layer's_anions_A": [null, 0.22, 0.24, 0.24, 0.24, 0.23, 0.23, null], "that_offset_in_the_bulk_A": [0.29, 0.29, 0.29, 0.29, 0.29, 0.29, 0.29, 0.29], "states_at_the_Fermi_level_per_eV_and_cation": [0.056, 0.004, 0.0004, 3e-05, 1.6e-05, 0.00018, 0.0027, 0.06], "cations'_mean_Bader_charge_e": [2.63, 2.66, 2.66, 2.66, 2.66, 2.65, 2.65, 2.61], "that_offset_without_the_defect_A": [null, 0.14, 0.21, 0.21, 0.21, 0.21, 0.2, null], "the_defect's_shift_of_the_bands_against_the_Fermi_level_eV": [-0.13, -0.21, -0.4, -0.33, -0.27, -0.2, -0.13, -0.05]}}, "r²SCAN+rVV10_structure": {"formula": "O156Hf48Ru30", "cell_A": [[5.221, 0.0, 0.0], [0.0, 15.035, 0.0], [-1.64, -6.388, 32.206]], "only_these_atoms_are_printed": "those within 4.5 Å of the defect", "the_emptied_site_x_y_z_A": [0.22, 6.58, -1.28], "atoms_x_y_z_A": "O 4.44 7.49 -8.33; O 0.96 4.91 -8.29; Ru 4.59 5.71 -7.45; Ru 2.84 8.21 -7.43; O 2.99 6.43 -6.64; O 1.21 8.92 -6.53; O 4.66 3.95 -6.47; O 0.56 6.50 -6.21; O 3.84 9.01 -5.99; O 2.04 3.94 -5.90; Ru 3.82 10.78 -5.14; Ru 1.91 5.73 -5.08; Ru 0.13 8.16 -5.02; Ru 3.62 3.14 -4.99; O 4.21 6.65 -4.71; O 0.18 9.96 -4.27; O 1.79 7.53 -4.18; O 0.00 2.44 -4.10; O 3.24 4.78 -3.99; O 2.84 10.07 -3.71; O 0.76 5.04 -3.66; O 4.57 7.92 -3.05; Ru 4.32 5.98 -2.95; Ru 1.26 10.58 -2.72; Ru 0.97 3.34 -2.71; Ru 2.67 8.46 -2.66; O 2.84 6.72 -1.77; O 4.61 4.46 -1.75; O 1.04 8.98 -1.57; O 1.76 4.14 -1.09; O 3.55 9.09 -1.02; Hf 5.06 10.08 -0.02; Hf 0.12 4.90 0.11; Hf 2.67 7.65 0.13; O 0.89 6.66 0.65; O 3.60 6.02 0.82; O 4.13 3.61 1.16; O 1.48 9.05 1.20; O 4.13 8.67 1.30; O 1.51 3.95 1.36; Hf 0.27 7.66 2.51"}, "notes_on_the_results": {"doubts": ["Atoms of the film over 6 Å from the defect moved by up to 0.3 Å, so the energy includes a change in the film itself."]}, "run_times": ["r²SCAN+rVV10 relaxation of the film's bulk crystal in VASP (12 atoms): 678 s on 32 vCPUs (AMD EPYC).", "r²SCAN+rVV10, PBEsol, LDA, RPBE, TASK band edges of the film's bulk crystal in VASP (12 atoms): 100 s on 32 vCPUs (AMD EPYC).", "HSE06 band edges of the film's bulk crystal in VASP (12 atoms): 1,671 s on 32 vCPUs (AMD EPYC).", "r²SCAN+rVV10 Berry phases and PBEsol optical permittivity of the film's bulk crystal in VASP (12 atoms): 1,045 s on 32 vCPUs (AMD EPYC).", "r²SCAN+rVV10 relaxation of an electrode's bulk crystal in VASP (6 atoms): 665 s on 16 vCPUs (AMD EPYC).", "search for an interface's structure with the learned potential PET-MAD, 2 runs (162 atoms): 1,207 to 1,209 s each on 32 vCPUs (AMD EPYC).", "first relaxation of a capacitor with the learned potential PET-MAD, 8 runs (198 to 234 atoms): 23 to 53 s each on 8 vCPUs (AMD EPYC).", "r²SCAN+rVV10 relaxation of a capacitor in VASP, with steps from PET-MAD, 13 runs (198 to 234 atoms): 2,589 to 11,574 s each on 32 vCPUs (AMD EPYC, Intel Xeon).", "search for a defect's site with the learned potential PET-MAD (234 atoms): 289 s on 32 vCPUs (Intel Xeon).", "r²SCAN+rVV10 single point of a capacitor in VASP, with Bader charges by critic2, 2 runs (234 atoms): 2,174 to 3,818 s each on 32 vCPUs (AMD EPYC, Intel Xeon).", "PBEsol, LDA, RPBE single points of a capacitor in VASP, 2 runs (234 atoms): 1,567 to 2,262 s each on 32 vCPUs (AMD EPYC, Intel Xeon).", "PBEsol single point of a capacitor in VASP, 2 runs (234 atoms): 1,925 to 2,164 s each on 32 vCPUs (AMD EPYC).", "r²SCAN+rVV10 single point of a capacitor with spin in VASP, 2 runs (234 atoms): 5,517 to 6,064 s each on 32 vCPUs (AMD EPYC).", "TASK single point of a capacitor in VASP (234 atoms): 2,484 s on 32 vCPUs (AMD EPYC).", "r²SCAN+rVV10 band edges and Berry phase of a crystal that repeats the film's middle in VASP (12 atoms): 77 s on 32 vCPUs (Intel Xeon)."]}